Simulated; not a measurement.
{"formula": "CsBa2Cr2F11", "space_group": "I4/mmm", "property": "dielectric response", "method": {"name": "r²SCAN+U (U = 1 eV on Cr) finite displacements for the vibrations and the Born charges, by forces and Berry phases, and HSE06 perturbation theory for the electronic permittivity, at 0 K, in its magnetic order", "program": "dft", "known_error": "In our tests of this method on magnetic insulators in which HSE06 gave a value, most of them with a U, the electronic permittivity was typically 5% from the measured one (12 crystals, whose mean errors reached 10%), and the static one typically 7% (15, many measured at room temperature, whose mean errors reached 21%)."}, "notes": ["Perturbation theory here doesn't take r²SCAN with spin, so the electronic permittivity is HSE06's, on the same structure.", "The indices and the reflectance, at normal incidence, hold well below the gap and above the vibrations, and the polarisability is by Clausius and Mossotti's relation. A single permittivity is a mean over directions, and the single index and the reflectance follow from the mean electronic permittivity. The principal indices are listed lowest first, and the birefringence is their spread.", "Tensors have x along a and y in the plane of a and b, and a Born tensor is that of the atom at its site's listed position, with a row for each direction of the field. An element's sites are numbered in the structure's order.", "The listed frequencies are harmonic, at Γ and transverse, with each degenerate set given once. Stability away from Γ wasn't calculated.", "The remaining notes are on the crystal's structure and ground state.", "In our tests on five chlorides and bromides, the gap in r²SCAN with a U was up to 1.5 eV too narrow. We have tested no fluoride, whose gap may be several eV too narrow.", "r²SCAN+U can choose the wrong magnetic order, or give one to a crystal that really has none."], "structure": {"cell": {"a": 6.022, "c": 15.205}, "sites": [["Cs", "2a", 0, 0, 0], ["Ba", "4d", 0, 0.5, 0.25], ["Cr", "4e", 0, 0, 0.3736], ["F", "2b", 0, 0, 0.5], ["F", "4e", 0, 0, 0.2486], ["F", "16m", 0.2238, 0.2238, 0.3654]], "relaxed_in": "r²SCAN+U (U = 1 eV on Cr)", "starting_structure": "a measured one from the Crystallography Open Database"}, "values": {"static_permittivity": 7.05, "electronic_permittivity": 2.21, "ionic_permittivity": 4.84, "refractive_index": 1.49, "principal_refractive_indices": [1.478, 1.491, 1.491], "birefringence": 0.013, "reflectance_below_the_gap": 0.038, "electronic_polarisability_Å3_per_formula_unit": 18.9, "static_permittivity_tensor": [[7.72, 0, 0], [0, 7.72, 0], [0, 0, 5.71]], "electronic_permittivity_tensor": [[2.22, 0, 0], [0, 2.22, 0], [0, 0, 2.18]], "born_charges_e": [{"site": "Cs", "mean": 1.38, "tensor": [[1.28, 0, 0], [0, 1.28, 0], [0, 0, 1.57]]}, {"site": "Ba", "mean": 2.57, "tensor": [[2.72, 0, 0], [0, 2.72, 0], [0, 0, 2.26]]}, {"site": "Cr", "mean": 2.94, "tensor": [[2.88, 0, 0], [0, 2.88, 0], [0, 0, 3.08]]}, {"site": "F1", "mean": -1.2, "tensor": [[-0.46, 0, 0], [0, -0.46, 0], [0, 0, -2.68]]}, {"site": "F2", "mean": -1.1, "tensor": [[-0.99, 0, 0], [0, -0.99, 0], [0, 0, -1.33]]}, {"site": "F3", "mean": -1.13, "tensor": [[-1.26, -0.31, 0.05], [-0.31, -1.26, 0.05], [0.05, 0.05, -0.87]]}], "infrared_active_frequencies_cm-1": [53, 68, 101, 108, 156, 204, 251, 295, 301, 484, 522, 529, 606], "permittivity_that_each_adds": [0.14, 0.5, 1.93, 0.99, 0.33, 0.1, 0.0, 0.17, 0.14, 0.0, 0.11, 0.36, 0.06], "other_optical_frequencies_cm-1": [74, 87, 105, 110, 125, 162, 209, 213, 227, 255, 266, 298, 299, 354, 437, 438, 479, 530, 570], "highest_polar_longitudinal_frequency_cm-1": 648}, "ground_state": {"method": "r²SCAN+U", "program": "dft", "energy_above_hull_meV_per_atom": 0, "magnetic_order": "antiferromagnetic"}, "notes_on_the_results": {"notes": ["Of the 4.84 that the ions add to the mean permittivity, 1.93 comes from the vibration at 101 cm⁻¹ (kinetic energy 72% F and 16% Ba), 0.99 from that at 108 cm⁻¹ (63% F and 29% Ba) and 0.50 from that at 68 cm⁻¹ (80% Cs and 10% F). The lowest vibration that adds 0.1 or more is at 53 cm⁻¹ (77% Cs and 14% Ba), and adds 0.14. The polar vibrations' mean frequency, weighted by what each adds and taken over inverse squares, is 103 cm⁻¹.", "The lowest optical vibration's kinetic energy is 77% Cs and 14% Ba, and the highest one's 90% F.", "The structure's symmetry forbids piezoelectricity.", "For comparison, the crystal was relaxed again and calculated wholly in PBEsol, with a U of 2.8 eV on Cr. Its volume there is 1.7% smaller. Its gap on the k-mesh is then 3.73 eV. That gives a mean electronic permittivity of 2.42 and a static one of 8.31, with the lowest vibration at 51 cm⁻¹. That relaxation, and any run in PBEsol with phonons or Berry phases, count in this record's times, but not in its values."]}, "run_times": {"this_property": ["r²SCAN+U finite-difference Γ-point phonons with their ground state (16 atoms, 32 k-points, spin-polarised): 2.0 min on 16 vCPUs (AMD EPYC).", "r²SCAN+U single point with Berry-phase polarisation, 8 runs (16 atoms, 4×4×4 k-mesh, spin-polarised): 21 to 38 s each on 4 vCPUs (AMD EPYC), summing to 3.7 min.", "r²SCAN+U single point with Berry-phase polarisation, 9 runs (16 atoms, 4×4×4 k-mesh, spin-polarised): 10 to 18 s each on 16 vCPUs (AMD EPYC), summing to 2.1 min.", "HSE06 single point (16 atoms, 9 k-points, spin-polarised): 17 s on 16 vCPUs (AMD EPYC).", "HSE06 DFPT permittivity and Born charges with their ground state (16 atoms, 9 k-points, further k-points of its own for the field's response, spin-polarised): 2.3 min on 16 vCPUs (AMD EPYC).", "PBEsol+U single point, 2 runs (16 atoms, spin-polarised): 17 s (32 k-points) and 33 s (147 k-points) on 4 vCPUs (AMD EPYC).", "PBEsol+U relaxation (16 atoms, 32 k-points, spin-polarised, 6 steps): 30 s on 4 vCPUs (AMD EPYC).", "PBEsol+U single point with band energies (16 atoms, 147 k-points, bands at 41 k-points, spin-polarised): 24 s on 16 vCPUs (AMD EPYC).", "PBEsol+U single point with band energies (16 atoms, 147 k-points, bands at 15 k-points, spin-polarised): 46 s on 4 vCPUs (AMD EPYC).", "PBEsol+U DFPT Γ-point phonons, permittivity and Born charges with their ground state (16 atoms, 32 k-points, further k-points of its own for the field's response, spin-polarised): 51 s on 16 vCPUs (AMD EPYC).", "Together these used 2.5 vCPU-hours."]}}